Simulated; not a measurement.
{"material": "amorphous Tm₀.₆Al₀.₄O₁.₅ on GaN", "family": "amorphous insulators on GaN and silicon carbide", "design": {"channel": "GaN", "host": "Tm", "guest": "Al", "share": 0.4, "nitrogen": 0}, "what": "one periodic stack of amorphous Tm₀.₆Al₀.₄O₁.₅ and GaN(0001), with two interfaces", "formula": "Al18Ga120Tm26H18N120O75", "method": "Quenched from the melt with the learned potential PET-MAD, and partly relaxed in r²SCAN (our DFT code) with the channel's inner planes held. The barriers use this stack's line-up, HSE06 edges for the channel, and dielectric-dependent PBE0 edges for the vibrating glass. The channel is two mirrored halves, whose backs are capped with hydrogen and face each other across a gap.", "check_against_measurements": {"summary": "Barriers for holes were compared with 18 photoemission values from three groups, mostly of simple oxides on GaN. A change of insulator within one group's values was 0.63 eV off, against 1.03 eV for predicting no change, but among the metal oxides alone it was hardly better than predicting no change. Barriers for electrons failed the same check (1.6 eV off, no better than no change), and oxynitrides, the interface's own dipole and the other properties are unchecked.", "properties": {"barrier for holes": {"bar": "missed, with an error in a change of 0.63 eV, where 0.5 was allowed and predicting no change gives 1.03", "least_change_taken_as_resolved": "0.65 eV"}}, "failed": {"barrier for electrons": "an error in a change of 1.63 eV, against a bar of 0.50 and 1.60 for predicting no change"}}, "known_limit": "Against 12 measured cases on GaN and SiC, ten of this method's conduction edges were within about 0.8 eV, as often high as low. MgO's was about 3 eV too low, and that of an oxide of Al and Ti 1.5 eV too high. So a change in the barrier for electrons between insulators was no better than predicting none. Where our DFT code holds a lanthanide's 4f shell in the core, it uses pslibrary's PAW files with an added f projector. That projector was set by agreement with VASP, so a repeat in VASP isn't wholly independent.", "caveats": ["The learned potential treated Tm as Lu. DFT has Tm with its 4f shell in the core, so the edges leave out any 4f levels.", "By our own rule, a cell is partly crystallised if its cations' strongest Bragg peak is over half a perfect crystal's. Glassy ones have 0.15 to 0.4 of it, and some lie between.", "The hybrid's gaps of these glasses can miss those of real films by about 2 eV either way. Silica's is 9.9 eV against a measured 8.9 (Afanas'ev and Stesmans, 2000), and MgO's barriers on GaN are 2.3 eV for holes and 0.1 for electrons, against a measured 1.2 and 2.8 (Supardan and colleagues, 2019)."], "quench_ps": 13.8, "partly_crystallised": false, "strongest_bragg_peak_of_the_cations": 0.224, "barriers_ev": {"electrons": 2.016, "holes": 1.102}, "r2scan_gap_at_one_k_point_ev": 2.319, "largest_force_left_ev_angstrom": 0.044, "structure_from_learned_potential": {"lattice_angstrom": [[9.567, 5.524, 0.0], [-9.567, 5.524, 0.0], [0.0, 0.0, 45.048]], "sites_fractional": [["Ga", 0.9987, 0.4995, 0.6256], ["Ga", 0.1649, 0.8344, 0.6217], ["Ga", 0.0034, 0.0031, 0.6231], ["Ga", 0.1679, 0.3377, 0.6223], ["Ga", 0.3332, 0.6727, 0.6234], ["Ga", 0.3373, 0.1663, 0.6232], ["Ga", 0.506, 0.5066, 0.622], ["Ga", 0.672, 0.8414, 0.6229], ["Ga", 0.5011, 0.0034, 0.6212], ["Ga", 0.6673, 0.3389, 0.6223], ["Ga", 0.8298, 0.6642, 0.6204], ["Ga", 0.8321, 0.1732, 0.6199], ["N", 0.1638, 0.6647, 0.6096], ["N", 0.3314, 0.9996, 0.6076], ["N", 0.1703, 0.1697, 0.6093], ["N", 0.3378, 0.5075, 0.6094], ["N", 0.5017, 0.8354, 0.6086], ["N", 0.5015, 0.338, 0.6085], ["N", 0.6677, 0.6733, 0.6077], ["N", 0.8376, 0.0068, 0.6086], ["N", 0.6641, 0.1714, 0.6075], ["N", 0.8362, 0.4995, 0.6081], ["N", 0.9984, 0.8345, 0.6085], ["N", 0.0022, 0.3385, 0.6083], ["Ga", 0.1659, 0.6656, 0.5656], ["Ga", 0.333, 0.0002, 0.5647], ["Ga", 0.1672, 0.167, 0.5656], ["Ga", 0.3342, 0.5014, 0.5655], ["Ga", 0.5001, 0.8332, 0.5652], ["Ga", 0.5002, 0.3338, 0.5651], ["Ga", 0.6665, 0.6676, 0.5647], ["Ga", 0.8341, 0.0004, 0.5651], ["Ga", 0.6659, 0.1674, 0.5645], ["Ga", 0.8342, 0.4993, 0.565], ["Ga", 0.0, 0.8338, 0.565], ["Ga", 0.0009, 0.3349, 0.565], ["N", 0.0, 0.5, 0.551], ["N", 0.1667, 0.8333, 0.551], ["N", 0.0, 0.0, 0.551], ["N", 0.1667, 0.3333, 0.551], ["N", 0.3333, 0.6667, 0.551], ["N", 0.3333, 0.1667, 0.551], ["N", 0.5, 0.5, 0.551], ["N", 0.6667, 0.8333, 0.551], ["N", 0.5, 0.0, 0.551], ["N", 0.6667, 0.3333, 0.551], ["N", 0.8333, 0.6667, 0.551], ["N", 0.8333, 0.1667, 0.551], ["Ga", 0.0, 0.5, 0.5075], ["Ga", 0.1667, 0.8333, 0.5075], ["Ga", 0.0, 0.0, 0.5075], ["Ga", 0.1667, 0.3333, 0.5075], ["Ga", 0.3333, 0.6667, 0.5075], ["Ga", 0.3333, 0.1667, 0.5075], ["Ga", 0.5, 0.5, 0.5075], ["Ga", 0.6667, 0.8333, 0.5075], ["Ga", 0.5, 0.0, 0.5075], ["Ga", 0.6667, 0.3333, 0.5075], ["Ga", 0.8333, 0.6667, 0.5075], ["Ga", 0.8333, 0.1667, 0.5075], ["N", 0.1667, 0.6667, 0.4933], ["N", 0.3333, 1.0, 0.4933], ["N", 0.1667, 0.1667, 0.4933], ["N", 0.3333, 0.5, 0.4933], ["N", 0.5, 0.8333, 0.4933], ["N", 0.5, 0.3333, 0.4933], ["N", 0.6667, 0.6667, 0.4933], ["N", 0.8333, 1.0, 0.4933], ["N", 0.6667, 0.1667, 0.4933], ["N", 0.8333, 0.5, 0.4933], ["N", 0.0, 0.8333, 0.4933], ["N", 1.0, 0.3333, 0.4933], ["Ga", 0.1667, 0.6667, 0.4499], ["Ga", 0.3333, 1.0, 0.4499], ["Ga", 0.1667, 0.1667, 0.4499], ["Ga", 0.3333, 0.5, 0.4499], ["Ga", 0.5, 0.8333, 0.4499], ["Ga", 0.5, 0.3333, 0.4499], ["Ga", 0.6667, 0.6667, 0.4499], ["Ga", 0.8333, 1.0, 0.4499], ["Ga", 0.6667, 0.1667, 0.4499], ["Ga", 0.8333, 0.5, 0.4499], ["Ga", 0.0, 0.8333, 0.4499], ["Ga", 1.0, 0.3333, 0.4499], ["N", 0.0, 0.5, 0.4357], ["N", 0.1667, 0.8333, 0.4357], ["N", 0.0, 0.0, 0.4357], ["N", 0.1667, 0.3333, 0.4357], ["N", 0.3333, 0.6667, 0.4357], ["N", 0.3333, 0.1667, 0.4357], ["N", 0.5, 0.5, 0.4357], ["N", 0.6667, 0.8333, 0.4357], ["N", 0.5, 0.0, 0.4357], ["N", 0.6667, 0.3333, 0.4357], ["N", 0.8333, 0.6667, 0.4357], ["N", 0.8333, 0.1667, 0.4357], ["Ga", 0.0, 0.5, 0.3922], ["Ga", 0.1667, 0.8333, 0.3922], ["Ga", 0.0, 0.0, 0.3922], ["Ga", 0.1667, 0.3333, 0.3922], ["Ga", 0.3333, 0.6667, 0.3922], ["Ga", 0.3333, 0.1667, 0.3922], ["Ga", 0.5, 0.5, 0.3922], ["Ga", 0.6667, 0.8333, 0.3922], ["Ga", 0.5, 0.0, 0.3922], ["Ga", 0.6667, 0.3333, 0.3922], ["Ga", 0.8333, 0.6667, 0.3922], ["Ga", 0.8333, 0.1667, 0.3922], ["N", 0.1667, 0.6667, 0.378], ["N", 0.3333, 1.0, 0.378], ["N", 0.1667, 0.1667, 0.378], ["N", 0.3333, 0.5, 0.378], ["N", 0.5, 0.8333, 0.378], ["N", 0.5, 0.3333, 0.378], ["N", 0.6667, 0.6667, 0.378], ["N", 0.8333, 1.0, 0.378], ["N", 0.6667, 0.1667, 0.378], ["N", 0.8333, 0.5, 0.378], ["N", 0.0, 0.8333, 0.378], ["N", 1.0, 0.3333, 0.378], ["H", 0.3333, 1.0, 0.3554], ["H", 0.1667, 0.1667, 0.3554], ["H", 0.3333, 0.5, 0.3554], ["H", 0.5, 0.8333, 0.3554], ["H", 0.6667, 0.6667, 0.3554], ["H", 0.6667, 0.1667, 0.3554], ["H", 0.8333, 0.5, 0.3554], ["H", 0.0, 0.8333, 0.3554], ["H", 1.0, 0.3333, 0.3554], ["Ga", 0.9995, 0.5068, 0.9978], ["Ga", 0.1638, 0.8329, 0.0005], ["Ga", 0.0035, 0.0018, 0.0016], ["Ga", 0.1705, 0.3373, 0.9986], ["Ga", 0.3355, 0.6617, 0.9985], ["Ga", 0.3356, 0.1622, 0.9987], ["Ga", 0.5016, 0.4959, 0.0025], ["Ga", 0.669, 0.8312, 0.0043], ["Ga", 0.4985, 0.9952, 0.9991], ["Ga", 0.6689, 0.3294, 0.0017], ["Ga", 0.836, 0.6681, 0.0013], ["Ga", 0.8335, 0.1648, 0.0002], ["N", 0.1707, 0.6672, 0.0131], ["N", 0.3337, 0.9968, 0.0142], ["N", 0.1716, 0.1709, 0.0134], ["N", 0.3352, 0.4986, 0.0146], ["N", 0.4981, 0.8295, 0.0142], ["N", 0.4999, 0.3275, 0.0146], ["N", 0.6676, 0.6628, 0.0156], ["N", 0.8369, 0.0022, 0.0159], ["N", 0.6653, 0.161, 0.014], ["N", 0.8344, 0.4995, 0.0151], ["N", 0.9992, 0.8343, 0.0153], ["N", 0.0016, 0.3371, 0.0117], ["Ga", 0.1674, 0.6666, 0.057], ["Ga", 0.3335, 0.9998, 0.0574], ["Ga", 0.1681, 0.1679, 0.0572], ["Ga", 0.3333, 0.5, 0.0578], ["Ga", 0.4986, 0.8327, 0.0576], ["Ga", 0.4996, 0.3318, 0.0579], ["Ga", 0.6671, 0.6657, 0.0586], ["Ga", 0.8345, 0.0011, 0.0585], ["Ga", 0.6662, 0.1654, 0.0576], ["Ga", 0.8341, 0.5, 0.0579], ["Ga", 1.0, 0.8335, 0.0583], ["Ga", 0.0005, 0.3344, 0.0566], ["N", 0.0, 0.5, 0.0719], ["N", 0.1667, 0.8333, 0.0719], ["N", 0.0, 0.0, 0.0719], ["N", 0.1667, 0.3333, 0.0719], ["N", 0.3333, 0.6667, 0.0719], ["N", 0.3333, 0.1667, 0.0719], ["N", 0.5, 0.5, 0.0719], ["N", 0.6667, 0.8333, 0.0719], ["N", 0.5, 0.0, 0.0719], ["N", 0.6667, 0.3333, 0.0719], ["N", 0.8333, 0.6667, 0.0719], ["N", 0.8333, 0.1667, 0.0719], ["Ga", 0.0, 0.5, 0.1153], ["Ga", 0.1667, 0.8333, 0.1153], ["Ga", 0.0, 0.0, 0.1153], ["Ga", 0.1667, 0.3333, 0.1153], ["Ga", 0.3333, 0.6667, 0.1153], ["Ga", 0.3333, 0.1667, 0.1153], ["Ga", 0.5, 0.5, 0.1153], ["Ga", 0.6667, 0.8333, 0.1153], ["Ga", 0.5, 0.0, 0.1153], ["Ga", 0.6667, 0.3333, 0.1153], ["Ga", 0.8333, 0.6667, 0.1153], ["Ga", 0.8333, 0.1667, 0.1153], ["N", 0.1667, 0.6667, 0.1295], ["N", 0.3333, 1.0, 0.1295], ["N", 0.1667, 0.1667, 0.1295], ["N", 0.3333, 0.5, 0.1295], ["N", 0.5, 0.8333, 0.1295], ["N", 0.5, 0.3333, 0.1295], ["N", 0.6667, 0.6667, 0.1295], ["N", 0.8333, 1.0, 0.1295], ["N", 0.6667, 0.1667, 0.1295], ["N", 0.8333, 0.5, 0.1295], ["N", 0.0, 0.8333, 0.1295], ["N", 1.0, 0.3333, 0.1295], ["Ga", 0.1667, 0.6667, 0.173], ["Ga", 0.3333, 1.0, 0.173], ["Ga", 0.1667, 0.1667, 0.173], ["Ga", 0.3333, 0.5, 0.173], ["Ga", 0.5, 0.8333, 0.173], ["Ga", 0.5, 0.3333, 0.173], ["Ga", 0.6667, 0.6667, 0.173], ["Ga", 0.8333, 1.0, 0.173], ["Ga", 0.6667, 0.1667, 0.173], ["Ga", 0.8333, 0.5, 0.173], ["Ga", 0.0, 0.8333, 0.173], ["Ga", 1.0, 0.3333, 0.173], ["N", 0.0, 0.5, 0.1872], ["N", 0.1667, 0.8333, 0.1872], ["N", 0.0, 0.0, 0.1872], ["N", 0.1667, 0.3333, 0.1872], ["N", 0.3333, 0.6667, 0.1872], ["N", 0.3333, 0.1667, 0.1872], ["N", 0.5, 0.5, 0.1872], ["N", 0.6667, 0.8333, 0.1872], ["N", 0.5, 0.0, 0.1872], ["N", 0.6667, 0.3333, 0.1872], ["N", 0.8333, 0.6667, 0.1872], ["N", 0.8333, 0.1667, 0.1872], ["Ga", 0.0, 0.5, 0.2306], ["Ga", 0.1667, 0.8333, 0.2306], ["Ga", 0.0, 0.0, 0.2306], ["Ga", 0.1667, 0.3333, 0.2306], ["Ga", 0.3333, 0.6667, 0.2306], ["Ga", 0.3333, 0.1667, 0.2306], ["Ga", 0.5, 0.5, 0.2306], ["Ga", 0.6667, 0.8333, 0.2306], ["Ga", 0.5, 0.0, 0.2306], ["Ga", 0.6667, 0.3333, 0.2306], ["Ga", 0.8333, 0.6667, 0.2306], ["Ga", 0.8333, 0.1667, 0.2306], ["N", 0.1667, 0.6667, 0.2448], ["N", 0.3333, 1.0, 0.2448], ["N", 0.1667, 0.1667, 0.2448], ["N", 0.3333, 0.5, 0.2448], ["N", 0.5, 0.8333, 0.2448], ["N", 0.5, 0.3333, 0.2448], ["N", 0.6667, 0.6667, 0.2448], ["N", 0.8333, 1.0, 0.2448], ["N", 0.6667, 0.1667, 0.2448], ["N", 0.8333, 0.5, 0.2448], ["N", 0.0, 0.8333, 0.2448], ["N", 1.0, 0.3333, 0.2448], ["H", 0.3333, 1.0, 0.2675], ["H", 0.1667, 0.1667, 0.2675], ["H", 0.3333, 0.5, 0.2675], ["H", 0.5, 0.8333, 0.2675], ["H", 0.6667, 0.6667, 0.2675], ["H", 0.6667, 0.1667, 0.2675], ["H", 0.8333, 0.5, 0.2675], ["H", 0.0, 0.8333, 0.2675], ["H", 1.0, 0.3333, 0.2675], ["O", 0.9936, 0.9892, 0.6644], ["Tm", 0.8593, 0.047, 0.6847], ["O", 0.628, 0.5998, 0.8627], ["O", 0.1317, 0.8407, 0.9605], ["O", 0.9133, 0.3652, 0.9076], ["O", 0.9597, 0.5882, 0.7803], ["O", 0.4488, 0.283, 0.8548], ["O", 0.5292, 0.3752, 0.7089], ["O", 0.6605, 0.4075, 0.7935], ["O", 0.6826, 0.3551, 0.665], ["O", 0.1845, 0.5783, 0.7429], ["O", 0.3219, 0.1451, 0.7945], ["O", 0.483, 0.0479, 0.8526], ["Al", 0.3884, 0.4989, 0.9383], ["Tm", 0.0133, 0.8156, 0.859], ["Tm", 0.1064, 0.4888, 0.9241], ["O", 0.0725, 0.8168, 0.7258], ["O", 0.4825, 0.9966, 0.6614], ["Tm", 0.3273, 0.3229, 0.6856], ["O", 0.4573, 0.7767, 0.7845], ["O", 0.5168, 0.4856, 0.9609], ["Tm", 0.4005, 0.5336, 0.8704], ["O", 0.201, 0.8079, 0.8525], ["O", 0.2027, 0.3642, 0.9566], ["Tm", 0.1318, 0.46, 0.6994], ["Tm", 0.307, 0.952, 0.9326], ["Al", 0.6764, 0.5104, 0.6859], ["Tm", 0.711, 0.7502, 0.8249], ["O", 0.5266, 0.5176, 0.6643], ["O", 0.6814, 0.3421, 0.9606], ["O", 0.3657, 0.9406, 0.7114], ["Al", 0.5428, 0.9298, 0.8635], ["Al", 0.5931, 0.9457, 0.7918], ["O", 0.6513, 0.9349, 0.828], ["Al", 0.3797, 0.6704, 0.8155], ["O", 0.8306, 0.6504, 0.9601], ["O", 0.4798, 0.5868, 0.8178], ["Tm", 0.052, 0.1274, 0.7432], ["O", 0.94, 0.1803, 0.8476], ["Al", 0.1401, 0.081, 0.7997], ["O", 0.0621, 0.9588, 0.7712], ["Tm", 0.3291, 0.9725, 0.8175], ["O", 0.5653, 0.7509, 0.7288], ["Al", 0.2633, 0.7344, 0.88], ["O", 0.1344, 0.0194, 0.8362], ["O", 0.2585, 0.1841, 0.727], ["Tm", 0.0659, 0.3368, 0.8156], ["Al", 0.4417, 0.1461, 0.8772], ["O", 0.483, 0.9731, 0.9577], ["Tm", 0.5088, 0.6875, 0.6853], ["O", 0.1626, 0.7194, 0.9144], ["Tm", 0.7495, 0.1891, 0.8361], ["Tm", 0.9714, 0.7983, 0.686], ["O", 0.4858, 0.1734, 0.745], ["Tm", 0.9029, 0.7309, 0.7562], ["O", 0.3177, 0.3698, 0.9066], ["O", 0.3348, 0.7025, 0.6665], ["O", 0.7078, 0.0646, 0.8788], ["O", 0.6892, 0.8436, 0.9642], ["Al", 0.8342, 0.993, 0.9486], ["O", 0.4283, 0.8745, 0.898], ["O", 0.0097, 0.5503, 0.9578], ["O", 0.3663, 0.1788, 0.6633], ["Tm", 0.3881, 0.5921, 0.7529], ["Al", 0.0066, 0.6987, 0.9377], ["O", 0.997, 0.0252, 0.9607], ["Al", 0.8181, 0.3251, 0.6797], ["O", 0.7369, 0.2567, 0.7141], ["O", 0.8078, 0.4065, 0.8431], ["O", 0.1825, 0.3594, 0.6623], ["O", 0.2575, 0.3611, 0.8386], ["O", 0.2353, 0.8281, 0.7816], ["Al", 0.8306, 0.5062, 0.8098], ["O", 0.8638, 0.2917, 0.7959], ["O", 0.3575, 0.6378, 0.9572], ["Tm", 0.2002, 0.1948, 0.8677], ["O", 0.3194, 0.1329, 0.9582], ["Al", 0.7188, 0.8685, 0.7478], ["O", 0.811, 0.6369, 0.6603], ["O", 0.5082, 0.6408, 0.9126], ["O", 0.6824, 0.8584, 0.6641], ["O", 0.7663, 0.9316, 0.9133], ["Tm", 0.515, 0.1594, 0.6953], ["Al", 0.4337, 0.2995, 0.7423], ["Tm", 0.741, 0.7284, 0.9011], ["O", 0.9506, 0.7574, 0.9048], ["O", 0.0112, 0.2434, 0.7118], ["Al", 0.1413, 0.6424, 0.7753], ["O", 0.2805, 0.0751, 0.8963], ["Al", 0.6764, 0.4911, 0.949], ["O", 0.7877, 0.6295, 0.715], ["Tm", 0.5245, 0.8211, 0.9347], ["O", 0.9801, 0.4714, 0.6683], ["O", 0.5884, 0.2376, 0.8982], ["Tm", 0.2582, 0.9727, 0.7466], ["Tm", 0.667, 0.4272, 0.8717], ["O", 0.2275, 0.5595, 0.884], ["O", 0.7073, 0.0133, 0.7614], ["O", 0.8695, 0.9409, 0.7244], ["Tm", 0.7354, 0.2295, 0.9268], ["O", 0.8625, 0.6719, 0.8267], ["O", 0.6968, 0.5194, 0.9121], ["Tm", 0.1778, 0.1751, 0.9349], ["O", 0.8434, 0.8801, 0.862], ["O", 0.8192, 0.1391, 0.9589], ["Al", 0.3264, 0.8587, 0.6772], ["O", 0.1625, 0.8248, 0.663], ["Tm", 0.6945, 0.2275, 0.7631], ["Al", 0.8654, 0.0449, 0.8781], ["O", 0.2053, 0.5642, 0.8028], ["O", 0.4177, 0.4186, 0.7648], ["O", 0.0955, 0.2047, 0.7873], ["O", 0.0318, 0.1201, 0.8983], ["O", 0.3413, 0.5046, 0.7094], ["O", 0.4126, 0.7506, 0.8508], ["Tm", 0.4548, 0.3739, 0.8089], ["O", 0.8143, 0.1846, 0.6605], ["O", 0.7504, 0.7806, 0.7769], ["O", 0.5558, 0.0798, 0.7974]]}, "structure_after_r2scan": {"lattice_angstrom": [[9.567, 5.524, 0.0], [-9.567, 5.524, 0.0], [0.0, 0.0, 45.048]], "sites_fractional": [["Ga", 0.9973, 0.4984, 0.6254], ["Ga", 0.1627, 0.8339, 0.6219], ["Ga", 0.0017, 0.003, 0.6231], ["Ga", 0.1668, 0.3381, 0.6225], ["Ga", 0.3308, 0.6718, 0.6236], ["Ga", 0.3357, 0.1658, 0.6232], ["Ga", 0.5041, 0.5055, 0.6224], ["Ga", 0.6698, 0.8398, 0.623], ["Ga", 0.4992, 0.0024, 0.6212], ["Ga", 0.6655, 0.3377, 0.6221], ["Ga", 0.8282, 0.6633, 0.6207], ["Ga", 0.8314, 0.1717, 0.6188], ["N", 0.1621, 0.6643, 0.6095], ["N", 0.3296, 0.999, 0.6075], ["N", 0.1689, 0.1698, 0.6093], ["N", 0.3369, 0.5075, 0.6093], ["N", 0.4998, 0.8345, 0.6086], ["N", 0.5004, 0.3375, 0.6084], ["N", 0.6661, 0.672, 0.6077], ["N", 0.8355, 0.0046, 0.6082], ["N", 0.6624, 0.1705, 0.6073], ["N", 0.835, 0.4989, 0.6081], ["N", 0.9966, 0.8338, 0.6085], ["N", 0.0016, 0.3383, 0.6079], ["Ga", 0.1656, 0.6655, 0.5657], ["Ga", 0.3327, 0.0001, 0.5649], ["Ga", 0.1671, 0.1671, 0.5657], ["Ga", 0.3343, 0.5016, 0.5657], ["Ga", 0.5, 0.833, 0.5654], ["Ga", 0.5001, 0.3338, 0.5652], ["Ga", 0.6663, 0.6675, 0.5649], ["Ga", 0.8337, 0.9998, 0.565], ["Ga", 0.6653, 0.1672, 0.5645], ["Ga", 0.8342, 0.4994, 0.5651], ["Ga", 0.9997, 0.8337, 0.5652], ["Ga", 0.0011, 0.3352, 0.565], ["N", 0.0, 0.5, 0.551], ["N", 0.1667, 0.8333, 0.551], ["N", 0.0, 0.0, 0.551], ["N", 0.1667, 0.3333, 0.551], ["N", 0.3333, 0.6667, 0.551], ["N", 0.3333, 0.1667, 0.551], ["N", 0.5, 0.5, 0.551], ["N", 0.6667, 0.8333, 0.551], ["N", 0.5, 0.0, 0.551], ["N", 0.6667, 0.3333, 0.551], ["N", 0.8333, 0.6667, 0.551], ["N", 0.8333, 0.1667, 0.551], ["Ga", 0.0, 0.5, 0.5075], ["Ga", 0.1667, 0.8333, 0.5075], ["Ga", 0.0, 0.0, 0.5075], ["Ga", 0.1667, 0.3333, 0.5075], ["Ga", 0.3333, 0.6667, 0.5075], ["Ga", 0.3333, 0.1667, 0.5075], ["Ga", 0.5, 0.5, 0.5075], ["Ga", 0.6667, 0.8333, 0.5075], ["Ga", 0.5, 0.0, 0.5075], ["Ga", 0.6667, 0.3333, 0.5075], ["Ga", 0.8333, 0.6667, 0.5075], ["Ga", 0.8333, 0.1667, 0.5075], ["N", 0.1667, 0.6667, 0.4933], ["N", 0.3333, 1.0, 0.4933], ["N", 0.1667, 0.1667, 0.4933], ["N", 0.3333, 0.5, 0.4933], ["N", 0.5, 0.8333, 0.4933], ["N", 0.5, 0.3333, 0.4933], ["N", 0.6667, 0.6667, 0.4933], ["N", 0.8333, 1.0, 0.4933], ["N", 0.6667, 0.1667, 0.4933], ["N", 0.8333, 0.5, 0.4933], ["N", 0.0, 0.8333, 0.4933], ["N", 1.0, 0.3333, 0.4933], ["Ga", 0.1667, 0.6667, 0.4499], ["Ga", 0.3333, 1.0, 0.4499], ["Ga", 0.1667, 0.1667, 0.4499], ["Ga", 0.3333, 0.5, 0.4499], ["Ga", 0.5, 0.8333, 0.4499], ["Ga", 0.5, 0.3333, 0.4499], ["Ga", 0.6667, 0.6667, 0.4499], ["Ga", 0.8333, 1.0, 0.4499], ["Ga", 0.6667, 0.1667, 0.4499], ["Ga", 0.8333, 0.5, 0.4499], ["Ga", 0.0, 0.8333, 0.4499], ["Ga", 1.0, 0.3333, 0.4499], ["N", 0.0, 0.5, 0.4357], ["N", 0.1667, 0.8333, 0.4357], ["N", 0.0, 0.0, 0.4357], ["N", 0.1667, 0.3333, 0.4357], ["N", 0.3333, 0.6667, 0.4357], ["N", 0.3333, 0.1667, 0.4357], ["N", 0.5, 0.5, 0.4357], ["N", 0.6667, 0.8333, 0.4357], ["N", 0.5, 0.0, 0.4357], ["N", 0.6667, 0.3333, 0.4357], ["N", 0.8333, 0.6667, 0.4357], ["N", 0.8333, 0.1667, 0.4357], ["Ga", 0.0, 0.5, 0.3922], ["Ga", 0.1667, 0.8333, 0.3922], ["Ga", 0.0, 0.0, 0.3922], ["Ga", 0.1667, 0.3333, 0.3922], ["Ga", 0.3333, 0.6667, 0.3922], ["Ga", 0.3333, 0.1667, 0.3922], ["Ga", 0.5, 0.5, 0.3922], ["Ga", 0.6667, 0.8333, 0.3922], ["Ga", 0.5, 0.0, 0.3922], ["Ga", 0.6667, 0.3333, 0.3922], ["Ga", 0.8333, 0.6667, 0.3922], ["Ga", 0.8333, 0.1667, 0.3922], ["N", 0.1667, 0.6667, 0.378], ["N", 0.3333, 1.0, 0.378], ["N", 0.1667, 0.1667, 0.378], ["N", 0.3333, 0.5, 0.378], ["N", 0.5, 0.8333, 0.378], ["N", 0.5, 0.3333, 0.378], ["N", 0.6667, 0.6667, 0.378], ["N", 0.8333, 1.0, 0.378], ["N", 0.6667, 0.1667, 0.378], ["N", 0.8333, 0.5, 0.378], ["N", 0.0, 0.8333, 0.378], ["N", 1.0, 0.3333, 0.378], ["H", 0.3333, 1.0, 0.3554], ["H", 0.1667, 0.1667, 0.3554], ["H", 0.3333, 0.5, 0.3554], ["H", 0.5, 0.8333, 0.3554], ["H", 0.6667, 0.6667, 0.3554], ["H", 0.6667, 0.1667, 0.3554], ["H", 0.8333, 0.5, 0.3554], ["H", 0.0, 0.8333, 0.3554], ["H", 1.0, 0.3333, 0.3554], ["Ga", 0.9988, 0.506, 0.998], ["Ga", 0.1631, 0.8319, 0.0012], ["Ga", 0.002, 0.0003, 0.0018], ["Ga", 0.1701, 0.3359, 0.999], ["Ga", 0.3344, 0.6602, 0.9989], ["Ga", 0.3346, 0.161, 0.9987], ["Ga", 0.5016, 0.4944, 0.0019], ["Ga", 0.6684, 0.8298, 0.0044], ["Ga", 0.4975, 0.9943, 0.9995], ["Ga", 0.6685, 0.328, 0.0006], ["Ga", 0.8334, 0.6652, 0.0011], ["Ga", 0.8319, 0.1635, 0.0001], ["N", 0.1702, 0.6661, 0.0135], ["N", 0.3329, 0.9961, 0.0145], ["N", 0.1705, 0.1691, 0.0137], ["N", 0.3358, 0.4973, 0.0147], ["N", 0.4978, 0.8284, 0.0144], ["N", 0.5002, 0.3266, 0.0143], ["N", 0.6662, 0.6609, 0.0157], ["N", 0.8359, 0.0013, 0.016], ["N", 0.6646, 0.1607, 0.0141], ["N", 0.8331, 0.4975, 0.015], ["N", 0.9969, 0.8321, 0.0154], ["N", 0.0008, 0.3359, 0.0118], ["Ga", 0.1673, 0.6664, 0.057], ["Ga", 0.3335, 0.9999, 0.0575], ["Ga", 0.168, 0.1678, 0.0572], ["Ga", 0.3335, 0.4999, 0.0577], ["Ga", 0.4985, 0.8327, 0.0576], ["Ga", 0.4998, 0.3317, 0.0575], ["Ga", 0.6669, 0.6654, 0.0585], ["Ga", 0.8343, 0.0011, 0.0585], ["Ga", 0.6661, 0.1656, 0.0575], ["Ga", 0.8337, 0.4996, 0.0577], ["Ga", 0.9993, 0.8331, 0.0582], ["Ga", 0.0004, 0.3343, 0.0564], ["N", 0.0, 0.5, 0.0719], ["N", 0.1667, 0.8333, 0.0719], ["N", 0.0, 0.0, 0.0719], ["N", 0.1667, 0.3333, 0.0719], ["N", 0.3333, 0.6667, 0.0719], ["N", 0.3333, 0.1667, 0.0719], ["N", 0.5, 0.5, 0.0719], ["N", 0.6667, 0.8333, 0.0719], ["N", 0.5, 0.0, 0.0719], ["N", 0.6667, 0.3333, 0.0719], ["N", 0.8333, 0.6667, 0.0719], ["N", 0.8333, 0.1667, 0.0719], ["Ga", 0.0, 0.5, 0.1153], ["Ga", 0.1667, 0.8333, 0.1153], ["Ga", 0.0, 0.0, 0.1153], ["Ga", 0.1667, 0.3333, 0.1153], ["Ga", 0.3333, 0.6667, 0.1153], ["Ga", 0.3333, 0.1667, 0.1153], ["Ga", 0.5, 0.5, 0.1153], ["Ga", 0.6667, 0.8333, 0.1153], ["Ga", 0.5, 0.0, 0.1153], ["Ga", 0.6667, 0.3333, 0.1153], ["Ga", 0.8333, 0.6667, 0.1153], ["Ga", 0.8333, 0.1667, 0.1153], ["N", 0.1667, 0.6667, 0.1295], ["N", 0.3333, 1.0, 0.1295], ["N", 0.1667, 0.1667, 0.1295], ["N", 0.3333, 0.5, 0.1295], ["N", 0.5, 0.8333, 0.1295], ["N", 0.5, 0.3333, 0.1295], ["N", 0.6667, 0.6667, 0.1295], ["N", 0.8333, 1.0, 0.1295], ["N", 0.6667, 0.1667, 0.1295], ["N", 0.8333, 0.5, 0.1295], ["N", 0.0, 0.8333, 0.1295], ["N", 1.0, 0.3333, 0.1295], ["Ga", 0.1667, 0.6667, 0.173], ["Ga", 0.3333, 1.0, 0.173], ["Ga", 0.1667, 0.1667, 0.173], ["Ga", 0.3333, 0.5, 0.173], ["Ga", 0.5, 0.8333, 0.173], ["Ga", 0.5, 0.3333, 0.173], ["Ga", 0.6667, 0.6667, 0.173], ["Ga", 0.8333, 1.0, 0.173], ["Ga", 0.6667, 0.1667, 0.173], ["Ga", 0.8333, 0.5, 0.173], ["Ga", 0.0, 0.8333, 0.173], ["Ga", 1.0, 0.3333, 0.173], ["N", 0.0, 0.5, 0.1872], ["N", 0.1667, 0.8333, 0.1872], ["N", 0.0, 0.0, 0.1872], ["N", 0.1667, 0.3333, 0.1872], ["N", 0.3333, 0.6667, 0.1872], ["N", 0.3333, 0.1667, 0.1872], ["N", 0.5, 0.5, 0.1872], ["N", 0.6667, 0.8333, 0.1872], ["N", 0.5, 0.0, 0.1872], ["N", 0.6667, 0.3333, 0.1872], ["N", 0.8333, 0.6667, 0.1872], ["N", 0.8333, 0.1667, 0.1872], ["Ga", 0.0, 0.5, 0.2306], ["Ga", 0.1667, 0.8333, 0.2306], ["Ga", 0.0, 0.0, 0.2306], ["Ga", 0.1667, 0.3333, 0.2306], ["Ga", 0.3333, 0.6667, 0.2306], ["Ga", 0.3333, 0.1667, 0.2306], ["Ga", 0.5, 0.5, 0.2306], ["Ga", 0.6667, 0.8333, 0.2306], ["Ga", 0.5, 0.0, 0.2306], ["Ga", 0.6667, 0.3333, 0.2306], ["Ga", 0.8333, 0.6667, 0.2306], ["Ga", 0.8333, 0.1667, 0.2306], ["N", 0.1667, 0.6667, 0.2448], ["N", 0.3333, 1.0, 0.2448], ["N", 0.1667, 0.1667, 0.2448], ["N", 0.3333, 0.5, 0.2448], ["N", 0.5, 0.8333, 0.2448], ["N", 0.5, 0.3333, 0.2448], ["N", 0.6667, 0.6667, 0.2448], ["N", 0.8333, 1.0, 0.2448], ["N", 0.6667, 0.1667, 0.2448], ["N", 0.8333, 0.5, 0.2448], ["N", 0.0, 0.8333, 0.2448], ["N", 1.0, 0.3333, 0.2448], ["H", 0.3333, 1.0, 0.2675], ["H", 0.1667, 0.1667, 0.2675], ["H", 0.3333, 0.5, 0.2675], ["H", 0.5, 0.8333, 0.2675], ["H", 0.6667, 0.6667, 0.2675], ["H", 0.6667, 0.1667, 0.2675], ["H", 0.8333, 0.5, 0.2675], ["H", 0.0, 0.8333, 0.2675], ["H", 1.0, 0.3333, 0.2675], ["O", 0.9892, 0.9911, 0.6641], ["Tm", 0.8521, 0.0443, 0.6851], ["O", 0.6157, 0.5998, 0.8642], ["O", 0.1305, 0.8398, 0.9616], ["O", 0.9158, 0.354, 0.9085], ["O", 0.949, 0.5849, 0.7825], ["O", 0.4343, 0.2767, 0.8546], ["O", 0.526, 0.3711, 0.7085], ["O", 0.6585, 0.4795, 0.8108], ["O", 0.6797, 0.352, 0.6647], ["O", 0.1745, 0.5712, 0.7445], ["O", 0.3179, 0.1393, 0.7922], ["O", 0.4823, 0.0498, 0.8524], ["Al", 0.3854, 0.4956, 0.9389], ["Tm", 0.0254, 0.8377, 0.8644], ["Tm", 0.1063, 0.4881, 0.9249], ["O", 0.0715, 0.8178, 0.7259], ["O", 0.4775, 0.9947, 0.6611], ["Tm", 0.321, 0.319, 0.6866], ["O", 0.4434, 0.773, 0.7846], ["O", 0.5161, 0.481, 0.9603], ["Tm", 0.3935, 0.5374, 0.8712], ["O", 0.2025, 0.8159, 0.8536], ["O", 0.2026, 0.3613, 0.9574], ["Tm", 0.1272, 0.459, 0.7004], ["Tm", 0.3037, 0.95, 0.933], ["Al", 0.6737, 0.5085, 0.6861], ["Tm", 0.7078, 0.7304, 0.8257], ["O", 0.5222, 0.5145, 0.6645], ["O", 0.6787, 0.3349, 0.9596], ["O", 0.3629, 0.9395, 0.7114], ["Al", 0.5382, 0.9288, 0.8642], ["Al", 0.5866, 0.9342, 0.7929], ["O", 0.6436, 0.9267, 0.8289], ["Al", 0.3686, 0.6716, 0.8164], ["O", 0.8252, 0.6429, 0.9602], ["O", 0.4673, 0.5884, 0.8176], ["Tm", 0.0505, 0.1236, 0.7436], ["O", 0.9361, 0.1744, 0.8475], ["Al", 0.1387, 0.0798, 0.7995], ["O", 0.0557, 0.9571, 0.7713], ["Tm", 0.3243, 0.9718, 0.8181], ["O", 0.5602, 0.7434, 0.7293], ["Al", 0.2592, 0.737, 0.8806], ["O", 0.1394, 0.0272, 0.8361], ["O", 0.2589, 0.1803, 0.7273], ["Tm", 0.0567, 0.3332, 0.816], ["Al", 0.4362, 0.1456, 0.8771], ["O", 0.4784, 0.969, 0.9586], ["Tm", 0.5014, 0.6827, 0.6857], ["O", 0.1579, 0.7218, 0.9146], ["Tm", 0.7403, 0.1808, 0.8351], ["Tm", 0.9663, 0.8002, 0.6868], ["O", 0.4943, 0.1753, 0.7449], ["Tm", 0.9029, 0.7297, 0.7565], ["O", 0.3075, 0.3694, 0.9067], ["O", 0.329, 0.7012, 0.6665], ["O", 0.704, 0.0659, 0.879], ["O", 0.6881, 0.8384, 0.9644], ["Al", 0.8308, 0.9899, 0.9487], ["O", 0.426, 0.8768, 0.8988], ["O", 0.0091, 0.551, 0.9583], ["O", 0.3624, 0.1779, 0.6632], ["Tm", 0.3843, 0.5873, 0.7545], ["Al", 0.0033, 0.6996, 0.939], ["O", 0.9942, 0.0251, 0.9612], ["Al", 0.8145, 0.3193, 0.6781], ["O", 0.7343, 0.2379, 0.7115], ["O", 0.8131, 0.4012, 0.842], ["O", 0.183, 0.3637, 0.6622], ["O", 0.2508, 0.3651, 0.8389], ["O", 0.2236, 0.8233, 0.7822], ["Al", 0.8379, 0.5289, 0.815], ["O", 0.8548, 0.2701, 0.7936], ["O", 0.3544, 0.6349, 0.9578], ["Tm", 0.1947, 0.199, 0.8678], ["O", 0.3171, 0.1312, 0.9585], ["Al", 0.7157, 0.8555, 0.7477], ["O", 0.8077, 0.6364, 0.6604], ["O", 0.5025, 0.6376, 0.9136], ["O", 0.6772, 0.8549, 0.6641], ["O", 0.7569, 0.9307, 0.9139], ["Tm", 0.5108, 0.1573, 0.6949], ["Al", 0.4346, 0.2953, 0.7428], ["Tm", 0.7362, 0.7262, 0.9019], ["O", 0.9496, 0.7704, 0.9087], ["O", 0.0099, 0.2398, 0.7116], ["Al", 0.1324, 0.6383, 0.7767], ["O", 0.274, 0.0722, 0.8965], ["Al", 0.6748, 0.4838, 0.9473], ["O", 0.7856, 0.6248, 0.7153], ["Tm", 0.5225, 0.8197, 0.9354], ["O", 0.9764, 0.4676, 0.6679], ["O", 0.5871, 0.2416, 0.8966], ["Tm", 0.2575, 0.9723, 0.7475], ["Tm", 0.6608, 0.4289, 0.8682], ["O", 0.2208, 0.5618, 0.8846], ["O", 0.6998, 0.9964, 0.7615], ["O", 0.8655, 0.9329, 0.724], ["Tm", 0.7292, 0.2167, 0.9242], ["O", 0.8844, 0.6873, 0.8339], ["O", 0.7009, 0.5171, 0.9104], ["Tm", 0.1741, 0.1715, 0.9349], ["O", 0.8361, 0.8759, 0.863], ["O", 0.8112, 0.1332, 0.9593], ["Al", 0.3213, 0.8575, 0.6773], ["O", 0.1583, 0.8263, 0.6629], ["Tm", 0.6982, 0.1935, 0.7598], ["Al", 0.8593, 0.0406, 0.8782], ["O", 0.1935, 0.5633, 0.8046], ["O", 0.4229, 0.4178, 0.7646], ["O", 0.1005, 0.2087, 0.7873], ["O", 0.0249, 0.11, 0.8985], ["O", 0.335, 0.5019, 0.7103], ["O", 0.4043, 0.7512, 0.8518], ["Tm", 0.4357, 0.3778, 0.8108], ["O", 0.8146, 0.1819, 0.6589], ["O", 0.7475, 0.7719, 0.777], ["O", 0.5553, 0.0737, 0.7967]]}, "definitions": "The barrier for holes is the channel's valence edge less the insulator's, and that for electrons is the insulator's conduction edge less the channel's. By our own rule, the glass's valence edge passes over one filled level for every 20 anions, which in oxides usually puts it 0.2 to 0.7 eV under the highest, and with nitrogen can put it further. Its conduction edge passes over up to as many empty levels that are spread over fewer than ten atoms.", "run_times": ["r²SCAN and HSE06 on the channel's crystal in our DFT code (4 atoms): 11 s on 16 vCPUs (Intel Xeon).", "melt, quench and vibrations of the glass with PET-MAD, 6 runs (105 atoms): 1,740 to 2,199 s each on 4 vCPUs (AMD EPYC).", "r²SCAN relaxation of the glass in our DFT code, 6 runs (105 atoms): 150 to 764 s each on 16 vCPUs (Intel Xeon).", "levels of the glass in our DFT code, once with HSE06 and twice with dielectric-dependent PBE0, 6 runs (105 atoms): 295 to 700 s each on 16 vCPUs (Intel Xeon).", "melt and quench of the insulator on the channel with PET-MAD, 10 runs (287 atoms): 1,107 to 1,743 s each on 16 vCPUs (AMD EPYC, Intel Xeon).", "r²SCAN relaxation of the stack in our DFT code, 10 runs (377 atoms): 542 to 1,659 s each on 16 vCPUs (Intel Xeon)."]}